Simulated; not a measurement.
{"formula": "C13H14O7", "space_group": "C2/c", "property": "orbital make-up of the electronic states", "method": {"name": "r²SCAN+rVV10, with Löwdin's projections of the states", "program": "our DFT code", "known_error": "In our tests on 61 crystals, our DFT code and VASP agreed within 0.05 eV on a centre and 1 point on a share nine times in ten, but another choice of orbitals often changes a share by 10 to 60% of itself, and typically moves a centre by 0.1 eV, or by 0.3 for an early metal's d and 0.7 for a metal's p."}, "notes": ["Our DFT code projects the states on free atoms' orbitals, made orthogonal by Löwdin's method, and our own script averages over energy, so counts and shares are approximate.", "A shell's centre is the mean energy of the middle 80% of its filled states, over all its element's atoms, and its marks are the means around their 10% and 90% points. Its count includes its share of the bonds, so a formally empty shell has one too.", "Energies are from the valence-band top, and states are counted down to −12 eV. A shell may have gaps between its marks, so its centre is a mean and needn't be a level. Weight in a distant band can pull a mark far out, and the centre too.", "The shares of the highest filled and the lowest empty state are means over any states that are degenerate with them. Those within 0.3 eV can differ, since a flatter band nearby can outweigh that state.", "The rest of the states lies in shells that aren't named, such as most elements' outer s, or in no orbital, as between the atoms.", "The remaining notes are on the crystal's structure and ground state.", "In a crystal of molecules, the gap in r²SCAN+rVV10 was typically 35 to 45% narrower than by G₀W₀ in our tests."], "caution": "Some of these results are doubtful; see the notes after them.", "values": {"filled_shells": {"C 2p": {"electrons_per_atom": 2.7, "centre_eV": -5.0, "lower_mark_eV": -9.9, "upper_mark_eV": -0.5}, "H 1s": {"electrons_per_atom": 0.5, "centre_eV": -6.83, "lower_mark_eV": -10.1, "upper_mark_eV": -3.7}, "O 2p": {"electrons_per_atom": 4.8, "centre_eV": -4.84, "lower_mark_eV": -9.1, "upper_mark_eV": -1.5}}, "shares_within_0.3_eV_of_the_valence_band_top_percent": {"C 2p": 73, "O 2p": 26, "the rest": 1}, "shares_within_0.3_eV_of_the_conduction_band_bottom_percent": {"C 2p": 72, "O 2p": 25, "the rest": 2}, "shares_of_the_highest_filled_state_percent": {"C 2p": 75, "O 2p": 24, "the rest": 1}, "shares_of_the_lowest_empty_state_percent": {"C 2p": 69, "O 2p": 29, "the rest": 2}}, "structure": {"cell": {"a": 14.494, "b": 7.643, "c": 10.748, "beta": 98.6}, "sites": [["C", "4e", 0, 0.0751, 0.25], ["C", "8f", 0.035, 0.1911, 0.8869], ["C", "8f", 0.0527, 0.0163, 0.8563], ["C", "8f", 0.0859, 0.2755, 0.9872], ["C", "8f", 0.1216, 0.0747, 0.4399], ["C", "8f", 0.158, 0.1857, 0.0629], ["C", "8f", 0.175, 0.0105, 0.0397], ["H", "8f", 0.0234, 0.2594, 0.6658], ["H", "8f", 0.0687, 0.408, 0.0109], ["H", "8f", 0.0866, 0.286, 0.3563], ["H", "8f", 0.1659, 0.3562, 0.5843], ["H", "8f", 0.1939, 0.3929, 0.1636], ["H", "8f", 0.2105, 0.3414, 0.726], ["H", "8f", 0.2294, 0.0603, 0.5993], ["O", "4e", 0, 0.242, 0.25], ["O", "8f", 0.1371, 0.2471, 0.4248], ["O", "8f", 0.1671, 0.4102, 0.6666], ["O", "8f", 0.2098, 0.2641, 0.1609]], "relaxed_in": "r²SCAN+rVV10", "starting_structure": "a measured one from the Crystallography Open Database"}, "ground_state": {"method": "r²SCAN+rVV10", "program": "our DFT code", "energy_above_hull_meV_per_atom": 173, "magnetic_order": "none"}, "notes_on_the_results": {"notes": ["What a shell has below the lowest energy that is counted, as in the 2s bands of N, O and F, is left out, so its count can be short. That limit may run through a band here, so the marks and centres of H 1s may depend on it.", "The remaining notes are on the crystal's structure and ground state.", "Its volume ends 8% smaller than in the measured structure from which it began. The calculation leaves out thermal and zero-point expansion."]}, "run_times": {"this_property": ["Our DFT code, r²SCAN+rVV10 single point with density of states (68 atoms, 48 k-points, 486-point k-mesh for the density of states): 88 s on 16 vCPUs (AMD EPYC)."]}}